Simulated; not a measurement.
{"formula": "Gd2Zr2O7", "space_group": "Fd-3m", "property": "band gap", "method": {"name": "HSE06, without phonons or spin–orbit coupling", "program": "dft"}, "notes": ["HSE06 with spin–orbit coupling isn't set up here for magnets.", "The remaining notes are on the crystal's structure and ground state.", "r²SCAN can choose the wrong magnetic order, or give one to a crystal that really has none."], "caution": "The crystal's structure or ground state is in some doubt; see the notes after the results.", "structure": {"origin_choice": 2, "cell": {"a": 10.572}, "sites": [["Gd", "16c", 0, 0, 0], ["Zr", "16d", 0.5, 0.5, 0.5], ["O", "8a", 0.125, 0.125, 0.125], ["O", "48f", 0.4122, 0.125, 0.125]], "relaxed_in": "r²SCAN", "starting_structure": "a calculated one from the Materials Project"}, "values": {"band_gap_eV": 4.6, "gap_type": "indirect", "valence_top_at": "X", "conduction_bottom_at": "Γ", "least_direct_gap_eV": 4.7, "least_direct_gap_at": "Γ", "band_gap_with_spin_orbit_eV": null}, "ground_state": {"method": "r²SCAN", "program": "dft", "energy_above_hull_meV_per_atom": 19, "band_gap_eV": 3.55, "magnetic_order": "antiferromagnetic"}, "notes_on_the_results": {"notes": ["The remaining notes are on the crystal's structure and ground state.", "Learned potentials relaxed some other structures of this formula and put them higher, and DFT didn't calculate them, so one may still be lower."], "on_the_method": {"known_error": "In our tests on crystals other than halides to which it gave 4 to 6 eV, HSE06 missed 14 measured band gaps by 0.4 eV on average, nearly always too narrow, and 28 edges of absorption by as much, either way."}}, "run_times": {"this_property": ["HSE06 single point (22 atoms, 16 k-points, spin-polarised): 21 s on 16 vCPUs (AMD EPYC)."]}}